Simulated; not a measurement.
{"formula": "CuGaSe2", "space_group": "I-42d", "property": "the electronic and static permittivities, Born charges and optical vibrations at Γ", "method": {"name": "the dielectric response, starting from the crystal as relaxed in PBEsol", "program": "our DFT code", "as_run": ["Our DFT code calculated the response to a field and the vibrations at Γ by perturbation theory in PBEsol, for the relaxed crystal. The k-mesh may be coarse for the vibrations. It wasn't refined further, since a small error in their forces would change the static permittivity by under 4%."], "in_general": "Perturbation theory gives the electronic permittivity and, except in most magnets, the Born charges. Where it can't take the ground state's functional, another stands in. Harmonic vibrations give the ions' part. Against measurements, r²SCAN's electronic permittivity was typically 5% off (HSE06's 2%), at worst 31% high or 66% low, and the top frequency 3%. Across 120 crystals, r²SCAN's static permittivity was typically 4% off below 20, and 21% above. Our DFT code gives the electrons' response and force constants. A repeat uses VASP. Our own scripts take slopes where runs give only forces or Berry phases, impose symmetry and sum rules, find the modes, and apply Gonze and Lee's formulas.", "caveats": ["In our tests r²SCAN's ε∞ was 7% above measurement in GaAs, but 29% in Cu₂O, whose band edge has d states."]}, "caution": "Some of these results are doubtful; see the notes after them.", "structure": {"cell": {"a": 5.57, "c": 11.073}, "sites": [["Cu", "4a", 0, 0, 0], ["Ga", "4b", 0, 0, 0.5], ["Se", "8d", 0.2418, 0.25, 0.125]], "relaxed_in": "PBEsol", "starting_structure": "a measured one from the Crystallography Open Database"}, "values": {"electronic_permittivity": null, "static_permittivity": null, "refractive_index": null, "birefringence": null, "lowest_optical_vibration_at_Γ_in_cm⁻¹": null, "highest_vibration_at_Γ_without_the_longitudinal_shift_in_cm⁻¹": null, "highest_vibration_at_Γ_with_the_longitudinal_shift_in_cm⁻¹": null}, "notes_on_the_results": {"notes": ["Our DFT code calculated the response to a field and the vibrations at Γ by perturbation theory in PBEsol, for the relaxed crystal. The k-mesh may be coarse for the vibrations. It wasn't refined further, since a small error in their forces would change the static permittivity by under 4%.", "This tool's values are printed only as calculated, and are too unsure to count as results. In PBEsol the least direct gap is only 0.12 eV, which is under the limit that we set for relying on the response to a field. The response to a field didn't converge with the k-points. Our DFT code puts the error of ε∞ at 19.", "Electronic permittivity ε∞, with the ions held: 12.58 in the plane of a and b and 14.66 along c, with a mean of 13.27. Well below the gap and above the vibrations, the mean gives a refractive index of 3.643, and the birefringence is 0.283, with the higher index for a field along c. In PBEsol, whose gaps are usually too narrow, the least direct gap is only 0.12 eV, so the index and the figures that follow from it may be too large. In our tests r²SCAN's ε∞ was 7% above measurement in GaAs, but 29% in Cu₂O, whose band edge has d states.", "Born charges in e, as means over directions: Cu +0.91, Ga +2.66, Se −1.79 (principal values −2.72, −1.46 and −1.18).", "Static permittivity, with the ions free and the cell held: 14.7 in the plane of a and b and 17.5 along c, with a mean of 15.6. Of the 2.36 that the ions add to the mean, 0.59 comes from the vibration at 239 cm⁻¹ (kinetic energy 58% Ga and 41% Se), 0.54 from that at 234 cm⁻¹ (54% Se and 46% Ga) and 0.50 from that at 237 cm⁻¹ (61% Se and 39% Ga). The lowest vibration that adds 0.1 or more is at 202 cm⁻¹ (53% Se and 41% Cu), and adds 0.41. The polar vibrations' mean frequency, weighted by what each adds and taken over inverse squares, is 225 cm⁻¹. That leaves out those under 202 cm⁻¹, which together add only 0.07.", "Optical vibrations at Γ, without the longitudinal shift, in cm⁻¹: 63* (×2), 81*, 91* (×2), 91, 162* (×2), 180, 182, 183, 197, 202*, 203* (×2), 234* (×2), 237*, 239* (×2), 244. Those marked * are infrared-active. The lowest one's kinetic energy is 49% Cu, 40% Se and 11% Ga, and the highest one's 51% Ga and 48% Se. With the field that a long polar wave brings, the highest frequency in any direction is 254 cm⁻¹, and that vibration's kinetic energy is 57% Ga and 42% Se."], "on_the_method": {"caveats": ["This tool's values are printed only as calculated, and are too unsure to count as results.", "In PBEsol, whose gaps are usually too narrow, the least direct gap is only 0.12 eV, so the index and the figures that follow from it may be too large."]}}, "run_times": {"this_calculation": ["Our DFT code, PBEsol DFPT Γ-point phonons, permittivity and Born charges with their ground state (8 atoms, 245 k-points, 672-point k-mesh for the field's response in a reduced basis): 3.1 min on 16 vCPUs (Intel Xeon).", "Our DFT code, PBEsol DFPT permittivity and Born charges with their ground state (8 atoms, 864 k-points, 1,728-point k-mesh for the field's response in a reduced basis): 12 min on 16 vCPUs (Intel Xeon).", "Together these used 4.0 vCPU-hours."]}}